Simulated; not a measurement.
{"formula": "CeAsS", "space_group": "Pnma", "property": "orbital make-up of the electronic states", "method": {"name": "r²SCAN, with Löwdin's projections of the states", "program": "our DFT code", "known_error": "In our tests on 61 crystals, our DFT code and VASP agreed within 0.05 eV on a centre and 1 point on a share nine times in ten, but another choice of orbitals often changes a share by 10 to 60% of itself, and typically moves a centre by 0.1 eV, or by 0.3 for an early metal's d and 0.7 for a metal's p."}, "notes": ["Our DFT code projects the states on free atoms' orbitals, made orthogonal by Löwdin's method, and our own script averages over energy, so counts and shares are approximate.", "A shell's centre is the mean energy of the middle 80% of its filled states, over all its element's atoms, and its marks are the means around their 10% and 90% points. Its count includes its share of the bonds, so a formally empty shell has one too.", "Energies are from the Fermi level, and states are counted down to −12 eV, or −17 for Ce 5d, As 4s, As 4p and S 3p. A shell may have gaps between its marks, so its centre is a mean and needn't be a level. Weight in a distant band can pull a mark far out, and the centre too.", "Densities of states are of both spins, and are converged to about 5%, except beside narrow peaks and in dips. Those at the Fermi level are averaged over about 0.1 eV, so beside a steep edge they take in its tail.", "The rest of the states lies in shells that aren't named, such as most elements' outer s, or in no orbital, as between the atoms. Most metals' empty p shells aren't projected on, so their neighbours' counts and shares take in part of that weight.", "The d shell of Ce is wide enough to take in part of the neighbours' states, so its weight in the filled states and at the Fermi level can be too high.", "These states are calculated without spin–orbit coupling, which would split Ce 4f.", "The remaining notes are on the crystal's structure and ground state.", "r²SCAN leaves the 4f electron of trivalent Ce at the Fermi level, which can make an insulator a metal. A partly filled 4f shell has several states in r²SCAN, and a calculation can end in one that is up to 0.1 eV per atom above the lowest.", "r²SCAN can give a metal moments that are too large, or that the real one lacks, and can choose the wrong order."], "caution": "Some of these results are doubtful; see the notes after them.", "values": {"filled_shells": {"Ce 5d": {"electrons_per_atom": 1.9, "centre_eV": null, "lower_mark_eV": null, "upper_mark_eV": -1.4}, "Ce 4f": {"electrons_per_atom": 1.2, "centre_eV": -0.43, "lower_mark_eV": -2.6, "upper_mark_eV": -0.1}, "As 4s": {"electrons_per_atom": 1.7, "centre_eV": -10.85, "lower_mark_eV": -13.1, "upper_mark_eV": -6.0}, "As 4p": {"electrons_per_atom": 3.3, "centre_eV": -3.12, "lower_mark_eV": null, "upper_mark_eV": -1.3}, "S 3p": {"electrons_per_atom": 4.6, "centre_eV": -3.38, "lower_mark_eV": -4.6, "upper_mark_eV": -2.2}}, "states_at_the_fermi_level_per_eV_per_atom": 0.21, "mean_states_per_eV_per_atom_in_ranges_from_the_fermi_level": {"−1.5 to 0 eV": 0.4, "−0.3 to 0 eV": 1.07, "0 to 0.3 eV": 0.11, "0 to 1.5 eV": 1.21}, "shares_at_the_fermi_level_percent": {"Ce 4f": 90, "As 4p": 4, "Ce 5d": 4, "S 3p": 1, "As 4s": 1, "the rest": 1}, "states_at_the_fermi_level_per_eV_per_atom_of_its_element": {"Ce 5d": 0.022, "Ce 4f": 0.56, "As 4s": 0.005, "As 4p": 0.026, "S 3p": 0.006}}, "structure": {"cell": {"a": 17.456, "b": 3.956, "c": 4.002}, "sites": [["Ce", "4c", 0.146, 0.25, 0.2356], ["As", "4c", 0.0025, 0.25, 0.703], ["S", "4c", 0.3146, 0.25, 0.2351]], "relaxed_in": "r²SCAN", "starting_structure": "a calculated one from the Materials Project"}, "ground_state": {"method": "r²SCAN", "program": "our DFT code", "energy_above_hull_meV_per_atom": 0, "magnetic_order": "antiferromagnetic", "kind_of_order_is_decided_in_this_method": false}, "notes_on_the_results": {"notes": ["Part of Ce 5d lies far down, among the s bands, which pull its lower mark down to −11.9 eV, and can pull its centre too, which comes out at −4.11 eV, so neither is given as a value.", "Part of As 4p lies far down, among the s bands, which pull its lower mark down to −7.1 eV, so that isn't given as a value.", "Averaged over about 0.1 eV, the curve that gives the ranges' means has 0.430 at its own Fermi level, so the figures at the Fermi level depend much on how the states are smeared and sampled.", "Within 1.5 eV of the Fermi level the density of states, per eV and atom and averaged over about 0.1 eV, is highest (4.17) at the upper end of that range. Unaveraged, it is under 0.002, as in a gap or a very light band, from about −0.72 to −0.47 eV.", "The remaining notes are on the crystal's structure and ground state.", "The magnetic order is undecided, since the states that were compared may fill their orbitals differently."]}, "run_times": {"this_property": ["Our DFT code, r²SCAN single point with density of states (24 atoms, 135 k-points, 576-point k-mesh for the density of states, spin-polarised): 5.6 min on 16 vCPUs (AMD EPYC)."]}}